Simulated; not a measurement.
{"material": "ScPt₃ on GaAs(001)", "family": "metallic compounds on III–V and II–VI semiconductors", "design": {"semiconductor": "GaAs", "face": "(001)", "contact": "ScPt3"}, "name": "ScPt₃ on GaAs(001)", "semiconductor": "GaAs", "semiconductor_face": "(001)", "contact": "ScPt3", "contact_structure": "relaxed from COD 1523300", "contact_space_group": "Pm-3m", "spin": "none, so any magnetic order is left out", "terminating_element": null, "segregated_element": null, "method": "Periodic cells of alternating semiconductor and contact, each with two interfaces and its own orientation of the contact, which takes the strain. The learned potential PET-MAD chose each cell's endings and arrangement. Our DFT code then relaxed all but the semiconductor's middle in r²SCAN (PAW, 480 eV). A barrier joins r²SCAN's Fermi level to the bulk's HSE06 band edges through the electrostatic potential in that middle, with spin–orbit coupling in the valence edge. It and the interface energy are means of the cell's two interfaces. The interface energy is against the bulk semiconductor and the strained contact, whose strain energy is the learned potential's, at the chemical potentials given, which are in the middle of any range that is left free, and against the pure element for any added atoms. That with no reservoir has each cell at the potentials that favour it least, of those that the two crystals allow. A relaxation has settled once its forces are under 0.12 eV/Å and the next step promises under 0.03 eV, or once they are under 0.35 eV/Å and two steps have gained under 0.03 eV.", "check_against_measurements": {"summary": "This method failed its comparison with measurements on such contacts. Against 47 published barriers of cleanly laid contacts on III–V crystals, nearly all pure metals and two on an antimony-covered face, it was 0.30 eV off (root mean square), and 0.19 eV too low on average. The difference between two contacts on one crystal was 0.22 eV off, which is worse than the 0.17 eV of predicting none, though the difference between two semiconductors under one metal did beat that. These compounds, the ordered alloys and interface energies are unchecked. So these values are this method's, and aren't known to be a real contact's.", "properties": {}}, "notes": ["with one cell, the barrier is that of the arrangement found, and another search could give a different one", "arsenic's chemical potential is against its layers as r²SCAN relaxed them, which lie much further apart than in grey arsenic", "every interface is clean and at 0 K; the search lets the outer 3 to 4 Å of each crystal mix, which for a reactive metal can take up most or all of the contact, as that may be only 11 Å thick", "the search is short and can miss the lowest arrangement, and the barriers have no image lowering or band bending", "the k-mesh is shifted to leave out the zone's centre, so states at a band's very edge aren't sampled; a negative barrier means that the Fermi level lies in the band, and its size is rough", "VASP supplied the band edges' small steps from the k-mesh to the true extrema, and the spin–orbit shift"], "caution": "Some of these results are doubtful; see the notes after them.", "electron_barrier_eV": 0.23, "hole_barrier_eV": 1.0, "hse06_band_gap_eV": 1.23, "interface_energy_J_per_m2": 0.39, "interface_energy_with_no_reservoir_J_per_m2": 1.36, "values_are": "means over the cells", "cells_without_a_result": 0, "barrier_standard_error_eV": 0.14, "barrier_standard_error_is": "from the 0.14 eV by which such a contact's cells usually scatter", "chemical_potentials_against_the_elements_eV": {"Ga": -0.45, "As": -0.45, "Sc": -2.26, "Pt": -0.75}, "cells": [{"contact_face": "(100)", "contact_strains_percent": [0.8, 0.8], "area_angstrom2": 64.3, "formula": "As36Ga32Pt40Sc16", "electron_barrier_eV": 0.23, "hole_barrier_eV": 1.0, "interface_energy_J_per_m2": 0.39, "k_mesh": [4, 4, 1], "largest_force_eV_per_angstrom": 0.029, "relaxation_settled": true, "thickest_mixed_layer_angstrom": 0.0, "contact_atoms": 56, "contact_atoms_over_3.6_angstrom_from_the_semiconductors": 40, "structure_from_the_learned_potential": {"lattice_angstrom": [[8.019, 0.0, 0.0], [0.0, 8.019, 0.0], [-2.016, -1.999, 38.202]], "species": ["Pt", "Pt", "Pt", "Pt", "Pt", "Pt", "Pt", "Pt", "Sc", "Sc", "Sc", "Sc", "Pt", "Pt", "Pt", "Pt", "As", "As", "As", "As", "Ga", "Ga", "Ga", "Ga", "As", "As", "As", "As", "Ga", "Ga", "Ga", "Ga", "As", "As", "As", "As", "Ga", "Ga", "Ga", "Ga", "As", "As", "As", "As", "Ga", "Ga", "Ga", "Ga", "As", "As", "As", "As", "Ga", "Ga", "Ga", "Ga", "As", "As", "As", "As", "Ga", "Ga", "Ga", "Ga", "As", "As", "As", "As", "Ga", "Ga", "Ga", "Ga", "As", "As", "As", "As", "Ga", "Ga", "Ga", "Ga", "As", "As", "As", "As", "Pt", "Pt", "Pt", "Pt", "Sc", "Sc", "Sc", "Sc", "Pt", "Pt", "Pt", "Pt", "Pt", "Pt", "Pt", "Pt", "Sc", "Sc", "Sc", "Sc", "Pt", "Pt", "Pt", "Pt", "Pt", "Pt", "Pt", "Pt", "Pt", "Pt", "Pt", "Pt", "Sc", "Sc", "Sc", "Sc", "Pt", "Pt", "Pt", "Pt"], "cartesian_positions_angstrom": [[6.022, 8.014, -15.141], [6.022, 4.004, -15.141], [2.012, 4.004, -15.141], [2.012, 8.014, -15.141], [4.015, 2.0, -15.098], [0.005, 6.009, -15.098], [4.015, 6.009, -15.098], [0.005, 2.0, -15.098], [6.018, 6.008, -13.295], [2.009, 1.998, -13.295], [6.018, 1.998, -13.295], [2.009, 6.007, -13.295], [4.013, 4.005, -13.076], [8.022, 4.005, -13.076], [8.022, 8.015, -13.076], [4.012, 8.015, -13.076], [0.001, 2.001, -11.422], [0.001, 6.011, -11.422], [4.011, 6.011, -11.422], [4.011, 2.001, -11.422], [2.006, 6.011, -9.923], [6.015, 6.012, -9.923], [2.006, 2.002, -9.923], [6.015, 2.002, -9.924], [2.007, 4.006, -8.525], [2.007, 8.015, -8.525], [6.016, 8.016, -8.526], [6.016, 4.006, -8.526], [4.011, -0.002, -7.083], [0.001, 4.008, -7.083], [4.011, 4.008, -7.083], [0.001, -0.002, -7.084], [4.01, 6.012, -5.682], [4.01, 2.003, -5.682], [8.02, 6.012, -5.682], [8.02, 2.002, -5.682], [6.015, 2.005, -4.253], [6.015, 6.015, -4.253], [2.005, 2.005, -4.253], [2.005, 6.015, -4.253], [6.015, 4.01, -2.835], [6.015, 0.0, -2.835], [2.005, 4.01, -2.835], [2.005, 0.0, -2.835], [0.0, 0.0, -1.418], [0.0, 4.01, -1.418], [4.01, 0.0, -1.418], [4.01, 4.01, -1.418], [0.0, 2.005, 0.0], [0.0, 6.015, 0.0], [4.01, 2.005, 0.0], [4.01, 6.015, 0.0], [2.005, 6.015, 1.418], [2.005, 2.005, 1.418], [6.015, 6.015, 1.418], [6.015, 2.005, 1.418], [2.005, 0.0, 2.835], [2.005, 4.01, 2.835], [6.015, 0.0, 2.835], [6.015, 4.01, 2.835], [4.01, 4.01, 4.253], [4.01, 0.0, 4.253], [8.019, 4.01, 4.253], [8.019, 0.0, 4.253], [4.008, 6.014, 5.682], [4.008, 2.004, 5.682], [8.018, 6.014, 5.681], [8.019, 2.004, 5.681], [6.013, 6.017, 7.084], [2.002, 2.008, 7.084], [2.003, 6.017, 7.084], [6.013, 2.008, 7.082], [2.004, 4.011, 8.526], [6.013, 4.01, 8.525], [2.004, 8.022, 8.526], [6.013, 8.022, 8.524], [4.008, 4.011, 9.922], [-0.002, 8.02, 9.921], [-0.002, 4.011, 9.921], [4.009, 0.001, 9.922], [-0.002, 6.014, 11.425], [-0.003, 2.004, 11.424], [4.007, 6.014, 11.425], [4.007, 2.004, 11.425], [2.001, 6.016, 13.071], [6.01, 6.016, 13.071], [2.001, 2.006, 13.071], [6.01, 2.006, 13.071], [8.014, 0.0, 13.294], [4.004, 0.0, 13.294], [-0.005, 4.01, 13.294], [4.004, 4.01, 13.294], [4.006, 2.006, 15.097], [4.006, 6.016, 15.097], [-0.003, 6.016, 15.097], [-0.003, 2.006, 15.097], [6.01, 4.012, 15.135], [2.001, 0.002, 15.135], [6.01, 0.002, 15.135], [2.001, 4.012, 15.135], [4.005, 4.009, 17.144], [4.005, -0.001, 17.144], [-0.005, 4.009, 17.144], [-0.004, -0.001, 17.144], [6.009, 6.016, 17.114], [6.009, 2.006, 17.114], [1.999, 6.016, 17.114], [1.999, 2.006, 17.114], [4.005, 6.015, 19.103], [4.005, 2.005, 19.103], [-0.004, 6.015, 19.103], [-0.004, 2.005, 19.103], [6.01, 4.011, 19.097], [6.01, 0.001, 19.097], [2.0, 4.011, 19.097], [2.0, 0.001, 19.097], [4.005, 4.008, 21.055], [4.005, -0.001, 21.055], [-0.005, 4.008, 21.055], [-0.005, -0.001, 21.055], [6.01, 6.015, 21.084], [6.01, 2.006, 21.085], [2.0, 6.015, 21.085], [2.0, 2.005, 21.084]]}, "structure_relaxed_in_r2scan": {"lattice_angstrom": [[8.019, 0.0, 0.0], [0.0, 8.019, 0.0], [-2.014, -2.0, 38.175]], "species": ["Pt", "Pt", "Pt", "Pt", "Pt", "Pt", "Pt", "Pt", "Sc", "Sc", "Sc", "Sc", "Pt", "Pt", "Pt", "Pt", "As", "As", "As", "As", "Ga", "Ga", "Ga", "Ga", "As", "As", "As", "As", "Ga", "Ga", "Ga", "Ga", "As", "As", "As", "As", "Ga", "Ga", "Ga", "Ga", "As", "As", "As", "As", "Ga", "Ga", "Ga", "Ga", "As", "As", "As", "As", "Ga", "Ga", "Ga", "Ga", "As", "As", "As", "As", "Ga", "Ga", "Ga", "Ga", "As", "As", "As", "As", "Ga", "Ga", "Ga", "Ga", "As", "As", "As", "As", "Ga", "Ga", "Ga", "Ga", "As", "As", "As", "As", "Pt", "Pt", "Pt", "Pt", "Sc", "Sc", "Sc", "Sc", "Pt", "Pt", "Pt", "Pt", "Pt", "Pt", "Pt", "Pt", "Sc", "Sc", "Sc", "Sc", "Pt", "Pt", "Pt", "Pt", "Pt", "Pt", "Pt", "Pt", "Pt", "Pt", "Pt", "Pt", "Sc", "Sc", "Sc", "Sc", "Pt", "Pt", "Pt", "Pt"], "cartesian_positions_angstrom": [[6.017, 8.015, -15.132], [6.017, 4.006, -15.132], [2.008, 4.006, -15.132], [2.008, 8.015, -15.132], [4.013, 2.001, -15.083], [0.003, 6.011, -15.083], [4.013, 6.011, -15.083], [0.003, 2.001, -15.083], [6.017, 6.01, -13.305], [2.008, 2.001, -13.305], [6.017, 2.001, -13.305], [2.008, 6.01, -13.305], [4.013, 4.006, -13.072], [8.023, 4.006, -13.072], [8.023, 8.015, -13.072], [4.013, 8.015, -13.072], [0.002, 2.002, -11.402], [0.002, 6.011, -11.402], [4.012, 6.011, -11.402], [4.012, 2.002, -11.402], [2.007, 6.012, -9.938], [6.017, 6.012, -9.939], [2.007, 2.002, -9.938], [6.017, 2.002, -9.939], [2.006, 4.008, -8.526], [2.006, 8.017, -8.526], [6.016, 8.017, -8.526], [6.016, 4.008, -8.526], [4.011, -0.002, -7.103], [0.001, 4.008, -7.103], [4.011, 4.008, -7.103], [0.001, -0.002, -7.103], [4.01, 6.013, -5.676], [4.01, 2.003, -5.676], [8.02, 6.013, -5.676], [8.02, 2.003, -5.676], [6.015, 2.005, -4.253], [6.015, 6.015, -4.253], [2.005, 2.005, -4.253], [2.005, 6.015, -4.253], [6.015, 4.01, -2.835], [6.015, 0.0, -2.835], [2.005, 4.01, -2.835], [2.005, 0.0, -2.835], [0.0, 0.0, -1.418], [0.0, 4.01, -1.418], [4.01, 0.0, -1.418], [4.01, 4.01, -1.418], [0.0, 2.005, 0.0], [0.0, 6.015, 0.0], [4.01, 2.005, 0.0], [4.01, 6.015, 0.0], [2.005, 6.015, 1.418], [2.005, 2.005, 1.418], [6.015, 6.015, 1.418], [6.015, 2.005, 1.418], [2.005, 0.0, 2.835], [2.005, 4.01, 2.835], [6.015, 0.0, 2.835], [6.015, 4.01, 2.835], [4.01, 4.01, 4.253], [4.01, 0.0, 4.253], [8.019, 4.01, 4.253], [8.019, 0.0, 4.253], [4.008, 6.015, 5.676], [4.008, 2.005, 5.676], [8.018, 6.015, 5.676], [8.018, 2.005, 5.676], [6.013, 6.015, 7.102], [2.003, 2.006, 7.102], [2.003, 6.015, 7.102], [6.013, 2.006, 7.102], [2.002, 4.01, 8.525], [6.011, 4.01, 8.524], [2.002, 8.02, 8.525], [6.011, 8.02, 8.524], [4.006, 4.011, 9.938], [-0.004, 8.02, 9.938], [-0.004, 4.011, 9.938], [4.006, 0.001, 9.938], [-0.005, 6.015, 11.401], [-0.005, 2.006, 11.401], [4.005, 6.015, 11.401], [4.005, 2.006, 11.401], [1.999, 6.016, 13.072], [6.009, 6.015, 13.072], [1.999, 2.006, 13.072], [6.009, 2.006, 13.072], [8.013, 0.001, 13.306], [4.004, 0.001, 13.306], [-0.006, 4.011, 13.306], [4.004, 4.011, 13.306], [4.004, 2.006, 15.083], [4.004, 6.016, 15.083], [-0.006, 6.016, 15.083], [-0.006, 2.006, 15.083], [6.008, 4.011, 15.133], [1.999, 0.001, 15.133], [6.008, 0.001, 15.133], [1.999, 4.011, 15.133], [4.004, 4.011, 17.14], [4.004, 0.001, 17.14], [-0.006, 4.011, 17.14], [-0.006, 0.001, 17.14], [6.008, 6.016, 17.101], [6.008, 2.006, 17.101], [1.999, 6.016, 17.101], [1.999, 2.006, 17.101], [4.004, 6.016, 19.076], [4.004, 2.006, 19.076], [-0.006, 6.016, 19.076], [-0.006, 2.006, 19.076], [6.008, 4.011, 19.101], [6.008, 0.001, 19.101], [1.999, 4.011, 19.101], [1.999, 0.001, 19.101], [4.004, 4.011, 21.037], [4.004, 0.001, 21.037], [-0.006, 4.011, 21.037], [-0.006, 0.001, 21.037], [6.008, 6.015, 21.076], [6.008, 2.006, 21.076], [1.999, 6.015, 21.076], [1.999, 2.006, 21.076]]}}], "notes_on_the_results": {"notes": ["in cell 1 the two interfaces together are rich in the semiconductor's anions, as the search could choose among a face's endings and add atoms; a real contact with fewer to draw on could have another barrier", "at electron barriers under 0.23 eV the Fermi level is inside r²SCAN's own conduction band, whose electrons may hold the barrier up", "the search could add or remove atoms at the chemical potentials given, as if from a reservoir, and the interface energy includes what that gained; had the two crystals been their only source, with pure elements left over, the same cells would give 1.36 J/m², or less if those elements reacted in turn", "the calculated gap is 0.2 to 0.4 eV narrower than the measured one"]}, "run_times": ["structure search with the learned potential PET-MAD, 3 runs (109 to 158 atoms): 647 to 1,356 s each on 16 vCPUs (AMD EPYC).", "r²SCAN relaxation in our DFT code (124 atoms): 101 s on 16 vCPUs (AMD EPYC).", "r²SCAN single point in our DFT code (124 atoms): 1,058 s on 16 vCPUs (Intel Xeon)."]}